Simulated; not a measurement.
{"formula": "Ba2Zn2(PO4)2(TeO3)", "space_group": "P2_1/c", "property": "infrared spectrum", "method": {"name": "r²SCAN, from the harmonic vibrations at Γ and the Born charges", "program": "dft", "known_error": "In our tests of r²SCAN on 200 measured infrared and Raman lines of 41 crystals, half of the frequencies were within 1.6% and nine in ten within 7%, soft ones worst, but no intensity was compared with a measurement."}, "notes": ["By symmetry, the optical modes are 54Ag + 54Bg, seen in Raman spectra alone; and 53Au + 52Bu, seen in infrared spectra alone.", "Only a few kinds of bond are examined in naming a mode's motion, so it may also stretch others.", "The lines are at their harmonic, transverse frequencies. Stability away from Γ wasn't calculated. Intensities are areas, averaged over directions and for a mole of the formula as it's written. A relative one has the largest as 100, and is null where symmetry forbids the line. Brackets give the direction of the field that is absorbed. Only the main shares of the kinetic energy are given.", "The values leave out spin–orbit coupling.", "The remaining notes are on the crystal's structure and ground state.", "The gap in r²SCAN is typically 20 to 30% too narrow, by our tests."], "caution": "Some of these results are doubtful; see the notes after them.", "structure": {"cell": {"a": 7.031, "b": 16.15, "c": 9.805, "beta": 106.03}, "sites": [["Ba", "4e", 0.2231, 0.2398, 0.3865], ["Ba", "4e", 0.241, 0.5943, 0.9637], ["Zn", "4e", 0.0689, 0.5438, 0.3002], ["Zn", "4e", 0.3173, 0.6441, 0.5809], ["P", "4e", 0.274, 0.1013, 0.6641], ["P", "4e", 0.2956, 0.7139, 0.2733], ["Te", "4e", 0.3329, 0.0556, 0.1125], ["O", "4e", 0.1195, 0.6529, 0.2248], ["O", "4e", 0.1272, 0.1738, 0.626], ["O", "4e", 0.1436, 0.1321, 0.0326], ["O", "4e", 0.1516, 0.0197, 0.6557], ["O", "4e", 0.2125, 0.6995, 0.7175], ["O", "4e", 0.2123, 0.0189, 0.2514], ["O", "4e", 0.2396, 0.5379, 0.4895], ["O", "4e", 0.3674, 0.7193, 0.4368], ["O", "4e", 0.3951, 0.0944, 0.5572], ["O", "4e", 0.4051, 0.1124, 0.8186], ["O", "4e", 0.4609, 0.6872, 0.2094]], "relaxed_in": "r²SCAN", "starting_structure": "a measured one from the Crystallography Open Database"}, "values": {"infrared_active_lines": 105, "strongest_line_cm-1": 1060, "its_intensity_km_per_mol": 1098, "total_intensity_km_per_mol": 10316, "highest_polar_longitudinal_frequency_cm-1": 1115, "lines": [{"frequency_cm-1": 37, "symmetry": "Ag", "relative_intensity": null, "raman_active": true, "kinetic_energy": "Ba 45%, O 22%, Zn 16%"}, {"frequency_cm-1": 40, "symmetry": "Au (∥ b)", "relative_intensity": 0, "raman_active": false, "kinetic_energy": "Ba 28%, Te 27%, Zn 22%"}, {"frequency_cm-1": 44, "symmetry": "Bg", "relative_intensity": null, "raman_active": true, "kinetic_energy": "Ba 43%, Te 19%, Zn 18%"}, {"frequency_cm-1": 50, "symmetry": "Ag", "relative_intensity": null, "raman_active": true, "kinetic_energy": "Ba 50%, O 19%"}, {"frequency_cm-1": 51, "symmetry": "Bu (⊥ b)", "relative_intensity": 0, "raman_active": false, "kinetic_energy": "Ba 44%, Te 23%, O 17%"}, {"frequency_cm-1": 52, "symmetry": "Au (∥ b)", "relative_intensity": 0, "raman_active": false, "kinetic_energy": "Ba 33%, Te 23%, Zn 22%"}, {"frequency_cm-1": 52, "symmetry": "Ag", "relative_intensity": null, "raman_active": true, "kinetic_energy": "Ba 51%, O 26%"}, {"frequency_cm-1": 57, "symmetry": "Au (∥ b)", "relative_intensity": 0, "raman_active": false, "kinetic_energy": "Ba 29%, O 26%, Te 24%"}, {"frequency_cm-1": 59, "symmetry": "Bg", "relative_intensity": null, "raman_active": true, "kinetic_energy": "Te 41%, Ba 30%"}, {"frequency_cm-1": 62, "symmetry": "Ag", "relative_intensity": null, "raman_active": true, "kinetic_energy": "Ba 39%, Te 29%, O 15%"}, {"frequency_cm-1": 65, "symmetry": "Bu (⊥ b)", "relative_intensity": 0, "raman_active": false, "kinetic_energy": "Ba 48%, Te 21%, O 17%"}, {"frequency_cm-1": 65, "symmetry": "Au (∥ b)", "relative_intensity": 2, "raman_active": false, "kinetic_energy": "Ba 55%, Te 22%"}, {"frequency_cm-1": 67, "symmetry": "Bg", "relative_intensity": null, "raman_active": true, "kinetic_energy": "Ba 44%, O 21%, Te 16%"}, {"frequency_cm-1": 70, "symmetry": "Bu (⊥ b)", "relative_intensity": 0, "raman_active": false, "kinetic_energy": "Ba 43%, O 28%, Te 19%"}, {"frequency_cm-1": 72, "symmetry": "Ag", "relative_intensity": null, "raman_active": true, "kinetic_energy": "Te 38%, O 24%, Ba 22%"}, {"frequency_cm-1": 74, "symmetry": "Au (∥ b)", "relative_intensity": 0, "raman_active": false, "kinetic_energy": "Ba 58%, O 18%, Te 16%"}, {"frequency_cm-1": 76, "symmetry": "Ag", "relative_intensity": null, "raman_active": true, "kinetic_energy": "Ba 47%, O 24%"}, {"frequency_cm-1": 77, "symmetry": "Bg", "relative_intensity": null, "raman_active": true, "kinetic_energy": "Ba 42%, O 25%, Zn 22%"}, {"frequency_cm-1": 77, "symmetry": "Bu (⊥ b)", "relative_intensity": 0, "raman_active": false, "kinetic_energy": "Ba 50%, O 20%"}, {"frequency_cm-1": 78, "symmetry": "Bg", "relative_intensity": null, "raman_active": true, "kinetic_energy": "Ba 42%, Te 25%, O 23%"}, {"frequency_cm-1": 81, "symmetry": "Bu (⊥ b)", "relative_intensity": 1, "raman_active": false, "kinetic_energy": "Ba 27%, Te 26%, O 26%"}, {"frequency_cm-1": 81, "symmetry": "Bg", "relative_intensity": null, "raman_active": true, "kinetic_energy": "Ba 36%, O 28%, Zn 27%"}, {"frequency_cm-1": 84, "symmetry": "Ag", "relative_intensity": null, "raman_active": true, "kinetic_energy": "Ba 61%"}, {"frequency_cm-1": 86, "symmetry": "Bu (⊥ b)", "relative_intensity": 0, "raman_active": false, "kinetic_energy": "Ba 81%"}, {"frequency_cm-1": 87, "symmetry": "Au (∥ b)", "relative_intensity": 0, "raman_active": false, "kinetic_energy": "Ba 63%, O 19%"}, {"frequency_cm-1": 89, "symmetry": "Bg", "relative_intensity": null, "raman_active": true, "kinetic_energy": "Ba 61%, Zn 17%"}, {"frequency_cm-1": 93, "symmetry": "Au (∥ b)", "relative_intensity": 0, "raman_active": false, "kinetic_energy": "Ba 49%, O 20%, Zn 17%"}, {"frequency_cm-1": 94, "symmetry": "Bu (⊥ b)", "relative_intensity": 0, "raman_active": false, "kinetic_energy": "Ba 41%, Zn 34%, O 20%"}, {"frequency_cm-1": 94, "symmetry": "Ag", "relative_intensity": null, "raman_active": true, "kinetic_energy": "Ba 39%, Zn 28%, O 23%"}, {"frequency_cm-1": 94, "symmetry": "Bg", "relative_intensity": null, "raman_active": true, "kinetic_energy": "Ba 58%"}, {"frequency_cm-1": 98, "symmetry": "Au (∥ b)", "relative_intensity": 3, "raman_active": false, "kinetic_energy": "Ba 38%, O 35%, Zn 23%"}, {"frequency_cm-1": 99, "symmetry": "Bg", "relative_intensity": null, "raman_active": true, "kinetic_energy": "Ba 36%, O 31%, Zn 15%"}, {"frequency_cm-1": 100, "symmetry": "Ag", "relative_intensity": null, "raman_active": true, "kinetic_energy": "O 33%, Zn 30%, Ba 27%"}, {"frequency_cm-1": 100, "symmetry": "Bg", "relative_intensity": null, "raman_active": true, "kinetic_energy": "Ba 33%, O 29%, Zn 19%"}, {"frequency_cm-1": 103, "symmetry": "Ag", "relative_intensity": null, "raman_active": true, "kinetic_energy": "Ba 64%"}, {"frequency_cm-1": 104, "symmetry": "Bu (⊥ b)", "relative_intensity": 1, "raman_active": false, "kinetic_energy": "Ba 30%, Zn 28%, O 25%"}, {"frequency_cm-1": 105, "symmetry": "Ag", "relative_intensity": null, "raman_active": true, "kinetic_energy": "Zn 35%, Ba 23%, Te 20%"}, {"frequency_cm-1": 107, "symmetry": "Bu (⊥ b)", "relative_intensity": 3, "raman_active": false, "kinetic_energy": "Zn 37%, O 36%"}, {"frequency_cm-1": 108, "symmetry": "Bg", "relative_intensity": null, "raman_active": true, "kinetic_energy": "Ba 47%, O 24%, Zn 17%"}, {"frequency_cm-1": 108, "symmetry": "Au (∥ b)", "relative_intensity": 0, "raman_active": false, "kinetic_energy": "Ba 31%, Zn 28%, O 20%"}, {"frequency_cm-1": 113, "symmetry": "Ag", "relative_intensity": null, "raman_active": true, "kinetic_energy": "O 49%, Ba 26%, Zn 15%"}, {"frequency_cm-1": 114, "symmetry": "Au (∥ b)", "relative_intensity": 0, "raman_active": false, "kinetic_energy": "Ba 41%, O 32%, Zn 20%"}, {"frequency_cm-1": 117, "symmetry": "Bg", "relative_intensity": null, "raman_active": true, "kinetic_energy": "Zn 40%, O 37%, Ba 15%"}, {"frequency_cm-1": 117, "symmetry": "Bu (⊥ b)", "relative_intensity": 6, "raman_active": false, "kinetic_energy": "Ba 46%, Zn 28%, O 16%"}, {"frequency_cm-1": 119, "symmetry": "Bu (⊥ b)", "relative_intensity": 0, "raman_active": false, "kinetic_energy": "O 44%, Te 24%, Ba 18%"}, {"frequency_cm-1": 120, "symmetry": "Ag", "relative_intensity": null, "raman_active": true, "kinetic_energy": "O 43%, Te 20%, Zn 20%"}, {"frequency_cm-1": 120, "symmetry": "Au (∥ b)", "relative_intensity": 1, "raman_active": false, "kinetic_energy": "O 55%, Zn 26%"}, {"frequency_cm-1": 124, "symmetry": "Au (∥ b)", "relative_intensity": 0, "raman_active": false, "kinetic_energy": "O 41%, Ba 32%"}, {"frequency_cm-1": 125, "symmetry": "Bg", "relative_intensity": null, "raman_active": true, "kinetic_energy": "O 55%, Zn 21%"}, {"frequency_cm-1": 125, "symmetry": "Bu (⊥ b)", "relative_intensity": 11, "raman_active": false, "kinetic_energy": "O 57%"}, {"frequency_cm-1": 129, "symmetry": "Ag", "relative_intensity": null, "raman_active": true, "kinetic_energy": "O 47%, Zn 22%, Ba 20%"}, {"frequency_cm-1": 132, "symmetry": "Bg", "relative_intensity": null, "raman_active": true, "kinetic_energy": "O 56%, Ba 19%"}, {"frequency_cm-1": 133, "symmetry": "Bu (⊥ b)", "relative_intensity": 4, "raman_active": false, "kinetic_energy": "O 49%, Zn 35%"}, {"frequency_cm-1": 134, "symmetry": "Bg", "relative_intensity": null, "raman_active": true, "kinetic_energy": "O 65%, Zn 16%"}, {"frequency_cm-1": 135, "symmetry": "Au (∥ b)", "relative_intensity": 12, "raman_active": false, "kinetic_energy": "O 47%, Ba 23%, Zn 17%"}, {"frequency_cm-1": 136, "symmetry": "Ag", "relative_intensity": null, "raman_active": true, "kinetic_energy": "O 56%, Zn 17%"}, {"frequency_cm-1": 137, "symmetry": "Bg", "relative_intensity": null, "raman_active": true, "kinetic_energy": "O 64%, P 16%"}, {"frequency_cm-1": 141, "symmetry": "Ag", "relative_intensity": null, "raman_active": true, "kinetic_energy": "O 49%, Zn 19%, Ba 17%"}, {"frequency_cm-1": 144, "symmetry": "Au (∥ b)", "relative_intensity": 4, "raman_active": false, "kinetic_energy": "O 55%, Zn 25%"}, {"frequency_cm-1": 145, "symmetry": "Bu (⊥ b)", "relative_intensity": 2, "raman_active": false, "kinetic_energy": "O 60%, Zn 16%, Ba 15%"}, {"frequency_cm-1": 146, "symmetry": "Ag", "relative_intensity": null, "raman_active": true, "kinetic_energy": "O 82%", "motion": "turns PO₄ groups"}, {"frequency_cm-1": 147, "symmetry": "Au (∥ b)", "relative_intensity": 0, "raman_active": false, "kinetic_energy": "O 57%, Zn 19%, Ba 16%"}, {"frequency_cm-1": 149, "symmetry": "Bg", "relative_intensity": null, "raman_active": true, "kinetic_energy": "O 61%, Zn 23%"}, {"frequency_cm-1": 151, "symmetry": "Au (∥ b)", "relative_intensity": 0, "raman_active": false, "kinetic_energy": "O 67%"}, {"frequency_cm-1": 152, "symmetry": "Bu (⊥ b)", "relative_intensity": 20, "raman_active": false, "kinetic_energy": "O 70%"}, {"frequency_cm-1": 153, "symmetry": "Ag", "relative_intensity": null, "raman_active": true, "kinetic_energy": "O 62%"}, {"frequency_cm-1": 154, "symmetry": "Bu (⊥ b)", "relative_intensity": 0, "raman_active": false, "kinetic_energy": "O 70%, P 16%"}, {"frequency_cm-1": 156, "symmetry": "Ag", "relative_intensity": null, "raman_active": true, "kinetic_energy": "O 51%, Zn 19%, P 17%"}, {"frequency_cm-1": 161, "symmetry": "Au (∥ b)", "relative_intensity": 10, "raman_active": false, "kinetic_energy": "O 55%, Zn 18%"}, {"frequency_cm-1": 161, "symmetry": "Ag", "relative_intensity": null, "raman_active": true, "kinetic_energy": "O 66%"}, {"frequency_cm-1": 161, "symmetry": "Bg", "relative_intensity": null, "raman_active": true, "kinetic_energy": "O 56%, Te 19%"}, {"frequency_cm-1": 164, "symmetry": "Bu (⊥ b)", "relative_intensity": 0, "raman_active": false, "kinetic_energy": "O 59%, Zn 22%"}, {"frequency_cm-1": 165, "symmetry": "Au (∥ b)", "relative_intensity": 0, "raman_active": false, "kinetic_energy": "O 73%, Zn 17%"}, {"frequency_cm-1": 168, "symmetry": "Au (∥ b)", "relative_intensity": 0, "raman_active": false, "kinetic_energy": "O 73%"}, {"frequency_cm-1": 168, "symmetry": "Bg", "relative_intensity": null, "raman_active": true, "kinetic_energy": "O 59%, Zn 18%"}, {"frequency_cm-1": 172, "symmetry": "Bu (⊥ b)", "relative_intensity": 8, "raman_active": false, "kinetic_energy": "O 71%"}, {"frequency_cm-1": 173, "symmetry": "Bu (⊥ b)", "relative_intensity": 2, "raman_active": false, "kinetic_energy": "O 82%", "motion": "turns PO₄ groups"}, {"frequency_cm-1": 175, "symmetry": "Ag", "relative_intensity": null, "raman_active": true, "kinetic_energy": "O 75%", "motion": "turns PO₄ groups"}, {"frequency_cm-1": 176, "symmetry": "Bg", "relative_intensity": null, "raman_active": true, "kinetic_energy": "O 64%"}, {"frequency_cm-1": 178, "symmetry": "Au (∥ b)", "relative_intensity": 0, "raman_active": false, "kinetic_energy": "O 64%"}, {"frequency_cm-1": 179, "symmetry": "Bg", "relative_intensity": null, "raman_active": true, "kinetic_energy": "O 71%"}, {"frequency_cm-1": 182, "symmetry": "Ag", "relative_intensity": null, "raman_active": true, "kinetic_energy": "O 79%"}, {"frequency_cm-1": 183, "symmetry": "Au (∥ b)", "relative_intensity": 2, "raman_active": false, "kinetic_energy": "O 64%"}, {"frequency_cm-1": 186, "symmetry": "Bu (⊥ b)", "relative_intensity": 5, "raman_active": false, "kinetic_energy": "O 66%"}, {"frequency_cm-1": 188, "symmetry": "Bg", "relative_intensity": null, "raman_active": true, "kinetic_energy": "O 59%, P 19%"}, {"frequency_cm-1": 189, "symmetry": "Ag", "relative_intensity": null, "raman_active": true, "kinetic_energy": "O 67%, Zn 18%"}, {"frequency_cm-1": 200, "symmetry": "Bu (⊥ b)", "relative_intensity": 10, "raman_active": false, "kinetic_energy": "O 72%"}, {"frequency_cm-1": 201, "symmetry": "Bg", "relative_intensity": null, "raman_active": true, "kinetic_energy": "O 65%, Zn 20%"}, {"frequency_cm-1": 207, "symmetry": "Au (∥ b)", "relative_intensity": 11, "raman_active": false, "kinetic_energy": "O 48%, Zn 44%"}, {"frequency_cm-1": 213, "symmetry": "Bu (⊥ b)", "relative_intensity": 12, "raman_active": false, "kinetic_energy": "O 62%, Zn 16%"}, {"frequency_cm-1": 213, "symmetry": "Ag", "relative_intensity": null, "raman_active": true, "kinetic_energy": "O 60%, Zn 26%"}, {"frequency_cm-1": 218, "symmetry": "Au (∥ b)", "relative_intensity": 0, "raman_active": false, "kinetic_energy": "O 67%"}, {"frequency_cm-1": 226, "symmetry": "Bg", "relative_intensity": null, "raman_active": true, "kinetic_energy": "O 58%, Zn 29%"}, {"frequency_cm-1": 226, "symmetry": "Au (∥ b)", "relative_intensity": 1, "raman_active": false, "kinetic_energy": "O 49%, Zn 39%"}, {"frequency_cm-1": 230, "symmetry": "Bg", "relative_intensity": null, "raman_active": true, "kinetic_energy": "O 45%, Zn 37%"}, {"frequency_cm-1": 231, "symmetry": "Ag", "relative_intensity": null, "raman_active": true, "kinetic_energy": "O 57%, Zn 22%"}, {"frequency_cm-1": 241, "symmetry": "Au (∥ b)", "relative_intensity": 3, "raman_active": false, "kinetic_energy": "O 54%, Zn 31%"}, {"frequency_cm-1": 243, "symmetry": "Bu (⊥ b)", "relative_intensity": 2, "raman_active": false, "kinetic_energy": "Zn 45%, O 43%"}, {"frequency_cm-1": 246, "symmetry": "Bg", "relative_intensity": null, "raman_active": true, "kinetic_energy": "O 50%, Zn 32%"}, {"frequency_cm-1": 246, "symmetry": "Bu (⊥ b)", "relative_intensity": 4, "raman_active": false, "kinetic_energy": "O 50%, Zn 33%"}, {"frequency_cm-1": 250, "symmetry": "Ag", "relative_intensity": null, "raman_active": true, "kinetic_energy": "O 49%, Zn 39%"}, {"frequency_cm-1": 258, "symmetry": "Ag", "relative_intensity": null, "raman_active": true, "kinetic_energy": "O 80%, Zn 18%", "motion": "turns PO₄ groups"}, {"frequency_cm-1": 261, "symmetry": "Bu (⊥ b)", "relative_intensity": 3, "raman_active": false, "kinetic_energy": "O 74%, Zn 23%", "motion": "turns PO₄ groups"}, {"frequency_cm-1": 268, "symmetry": "Bg", "relative_intensity": null, "raman_active": true, "kinetic_energy": "O 80%, Zn 16%", "motion": "turns PO₄ groups"}, {"frequency_cm-1": 268, "symmetry": "Au (∥ b)", "relative_intensity": 0, "raman_active": false, "kinetic_energy": "O 80%, Zn 17%", "motion": "turns PO₄ groups"}, {"frequency_cm-1": 279, "symmetry": "Bu (⊥ b)", "relative_intensity": 8, "raman_active": false, "kinetic_energy": "O 69%, Zn 24%"}, {"frequency_cm-1": 282, "symmetry": "Au (∥ b)", "relative_intensity": 0, "raman_active": false, "kinetic_energy": "O 68%, Zn 22%"}, {"frequency_cm-1": 284, "symmetry": "Ag", "relative_intensity": null, "raman_active": true, "kinetic_energy": "O 65%, Zn 23%"}, {"frequency_cm-1": 289, "symmetry": "Au (∥ b)", "relative_intensity": 5, "raman_active": false, "kinetic_energy": "O 77%, Te 18%"}, {"frequency_cm-1": 291, "symmetry": "Bu (⊥ b)", "relative_intensity": 5, "raman_active": false, "kinetic_energy": "O 85%"}, {"frequency_cm-1": 292, "symmetry": "Bg", "relative_intensity": null, "raman_active": true, "kinetic_energy": "O 69%, Zn 19%"}, {"frequency_cm-1": 301, "symmetry": "Ag", "relative_intensity": null, "raman_active": true, "kinetic_energy": "O 68%, Zn 20%"}, {"frequency_cm-1": 304, "symmetry": "Bu (⊥ b)", "relative_intensity": 3, "raman_active": false, "kinetic_energy": "O 59%, Te 22%, Zn 17%"}, {"frequency_cm-1": 304, "symmetry": "Au (∥ b)", "relative_intensity": 2, "raman_active": false, "kinetic_energy": "O 61%, Zn 21%"}, {"frequency_cm-1": 306, "symmetry": "Bg", "relative_intensity": null, "raman_active": true, "kinetic_energy": "O 69%, Zn 16%"}, {"frequency_cm-1": 319, "symmetry": "Bg", "relative_intensity": null, "raman_active": true, "kinetic_energy": "O 76%"}, {"frequency_cm-1": 321, "symmetry": "Ag", "relative_intensity": null, "raman_active": true, "kinetic_energy": "O 73%"}, {"frequency_cm-1": 361, "symmetry": "Au (∥ b)", "relative_intensity": 7, "raman_active": false, "kinetic_energy": "O 67%, Zn 17%"}, {"frequency_cm-1": 366, "symmetry": "Bu (⊥ b)", "relative_intensity": 9, "raman_active": false, "kinetic_energy": "O 64%, Zn 21%", "motion": "stretches Zn–O"}, {"frequency_cm-1": 366, "symmetry": "Ag", "relative_intensity": null, "raman_active": true, "kinetic_energy": "O 62%, Zn 22%, P 15%", "motion": "stretches Zn–O"}, {"frequency_cm-1": 367, "symmetry": "Bg", "relative_intensity": null, "raman_active": true, "kinetic_energy": "O 67%, Zn 17%, P 15%"}, {"frequency_cm-1": 411, "symmetry": "Au (∥ b)", "relative_intensity": 3, "raman_active": false, "kinetic_energy": "O 91%", "motion": "bends PO₄ groups"}, {"frequency_cm-1": 411, "symmetry": "Bu (⊥ b)", "relative_intensity": 2, "raman_active": false, "kinetic_energy": "O 92%", "motion": "bends PO₄ groups"}, {"frequency_cm-1": 412, "symmetry": "Bg", "relative_intensity": null, "raman_active": true, "kinetic_energy": "O 83%", "motion": "bends PO₄ groups"}, {"frequency_cm-1": 414, "symmetry": "Ag", "relative_intensity": null, "raman_active": true, "kinetic_energy": "O 93%", "motion": "bends PO₄ groups"}, {"frequency_cm-1": 418, "symmetry": "Bg", "relative_intensity": null, "raman_active": true, "kinetic_energy": "O 98%", "motion": "bends PO₄ groups"}, {"frequency_cm-1": 421, "symmetry": "Au (∥ b)", "relative_intensity": 0, "raman_active": false, "kinetic_energy": "O 96%", "motion": "bends PO₄ groups"}, {"frequency_cm-1": 422, "symmetry": "Bu (⊥ b)", "relative_intensity": 2, "raman_active": false, "kinetic_energy": "O 95%", "motion": "bends PO₄ groups"}, {"frequency_cm-1": 424, "symmetry": "Ag", "relative_intensity": null, "raman_active": true, "kinetic_energy": "O 97%", "motion": "bends PO₄ groups"}, {"frequency_cm-1": 428, "symmetry": "Ag", "relative_intensity": null, "raman_active": true, "kinetic_energy": "O 95%", "motion": "bends PO₄ groups"}, {"frequency_cm-1": 434, "symmetry": "Au (∥ b)", "relative_intensity": 0, "raman_active": false, "kinetic_energy": "O 96%", "motion": "bends PO₄ groups"}, {"frequency_cm-1": 435, "symmetry": "Bu (⊥ b)", "relative_intensity": 2, "raman_active": false, "kinetic_energy": "O 97%", "motion": "bends PO₄ groups"}, {"frequency_cm-1": 437, "symmetry": "Bg", "relative_intensity": null, "raman_active": true, "kinetic_energy": "O 97%", "motion": "bends PO₄ groups"}, {"frequency_cm-1": 448, "symmetry": "Bg", "relative_intensity": null, "raman_active": true, "kinetic_energy": "O 92%", "motion": "bends PO₄ groups"}, {"frequency_cm-1": 450, "symmetry": "Ag", "relative_intensity": null, "raman_active": true, "kinetic_energy": "O 93%", "motion": "bends PO₄ groups"}, {"frequency_cm-1": 450, "symmetry": "Au (∥ b)", "relative_intensity": 0, "raman_active": false, "kinetic_energy": "O 93%", "motion": "bends PO₄ groups"}, {"frequency_cm-1": 453, "symmetry": "Bu (⊥ b)", "relative_intensity": 1, "raman_active": false, "kinetic_energy": "O 93%", "motion": "bends PO₄ groups"}, {"frequency_cm-1": 468, "symmetry": "Au (∥ b)", "relative_intensity": 0, "raman_active": false, "kinetic_energy": "O 91%", "motion": "stretches Zn–O"}, {"frequency_cm-1": 469, "symmetry": "Bu (⊥ b)", "relative_intensity": 13, "raman_active": false, "kinetic_energy": "O 91%", "motion": "stretches Zn–O"}, {"frequency_cm-1": 472, "symmetry": "Ag", "relative_intensity": null, "raman_active": true, "kinetic_energy": "O 90%", "motion": "stretches Zn–O"}, {"frequency_cm-1": 473, "symmetry": "Bg", "relative_intensity": null, "raman_active": true, "kinetic_energy": "O 90%", "motion": "stretches Zn–O"}, {"frequency_cm-1": 534, "symmetry": "Bg", "relative_intensity": null, "raman_active": true, "kinetic_energy": "O 77%, P 23%", "motion": "bends PO₄ groups"}, {"frequency_cm-1": 534, "symmetry": "Au (∥ b)", "relative_intensity": 26, "raman_active": false, "kinetic_energy": "O 77%, P 21%", "motion": "bends PO₄ groups"}, {"frequency_cm-1": 536, "symmetry": "Ag", "relative_intensity": null, "raman_active": true, "kinetic_energy": "O 76%, P 23%", "motion": "bends PO₄ groups"}, {"frequency_cm-1": 538, "symmetry": "Au (∥ b)", "relative_intensity": 14, "raman_active": false, "kinetic_energy": "O 82%, P 15%", "motion": "bends PO₄ groups"}, {"frequency_cm-1": 538, "symmetry": "Bu (⊥ b)", "relative_intensity": 7, "raman_active": false, "kinetic_energy": "O 77%, P 22%", "motion": "bends PO₄ groups"}, {"frequency_cm-1": 540, "symmetry": "Ag", "relative_intensity": null, "raman_active": true, "kinetic_energy": "O 85%", "motion": "stretches Zn–O"}, {"frequency_cm-1": 542, "symmetry": "Bg", "relative_intensity": null, "raman_active": true, "kinetic_energy": "O 88%", "motion": "stretches Zn–O"}, {"frequency_cm-1": 547, "symmetry": "Bu (⊥ b)", "relative_intensity": 13, "raman_active": false, "kinetic_energy": "O 76%, P 23%", "motion": "bends PO₄ groups"}, {"frequency_cm-1": 552, "symmetry": "Bu (⊥ b)", "relative_intensity": 8, "raman_active": false, "kinetic_energy": "O 91%", "motion": "stretches Zn–O"}, {"frequency_cm-1": 552, "symmetry": "Ag", "relative_intensity": null, "raman_active": true, "kinetic_energy": "O 84%", "motion": "bends PO₄ groups"}, {"frequency_cm-1": 555, "symmetry": "Au (∥ b)", "relative_intensity": 0, "raman_active": false, "kinetic_energy": "O 88%", "motion": "stretches Zn–O"}, {"frequency_cm-1": 556, "symmetry": "Bg", "relative_intensity": null, "raman_active": true, "kinetic_energy": "O 86%", "motion": "bends PO₄ groups"}, {"frequency_cm-1": 561, "symmetry": "Au (∥ b)", "relative_intensity": 0, "raman_active": false, "kinetic_energy": "O 72%, P 27%", "motion": "bends PO₄ groups"}, {"frequency_cm-1": 567, "symmetry": "Bu (⊥ b)", "relative_intensity": 3, "raman_active": false, "kinetic_energy": "O 76%, P 23%", "motion": "bends PO₄ groups"}, {"frequency_cm-1": 568, "symmetry": "Bg", "relative_intensity": null, "raman_active": true, "kinetic_energy": "O 75%, P 22%", "motion": "bends PO₄ groups"}, {"frequency_cm-1": 568, "symmetry": "Ag", "relative_intensity": null, "raman_active": true, "kinetic_energy": "O 75%, P 23%", "motion": "bends PO₄ groups"}, {"frequency_cm-1": 591, "symmetry": "Bu (⊥ b)", "relative_intensity": 14, "raman_active": false, "kinetic_energy": "O 71%, P 28%", "motion": "bends PO₄ groups"}, {"frequency_cm-1": 591, "symmetry": "Ag", "relative_intensity": null, "raman_active": true, "kinetic_energy": "O 71%, P 27%", "motion": "bends PO₄ groups"}, {"frequency_cm-1": 595, "symmetry": "Bg", "relative_intensity": null, "raman_active": true, "kinetic_energy": "O 72%, P 26%", "motion": "bends PO₄ groups"}, {"frequency_cm-1": 598, "symmetry": "Au (∥ b)", "relative_intensity": 0, "raman_active": false, "kinetic_energy": "O 72%, P 25%", "motion": "bends PO₄ groups"}, {"frequency_cm-1": 600, "symmetry": "Bu (⊥ b)", "relative_intensity": 15, "raman_active": false, "kinetic_energy": "O 73%, P 25%", "motion": "bends PO₄ groups"}, {"frequency_cm-1": 601, "symmetry": "Ag", "relative_intensity": null, "raman_active": true, "kinetic_energy": "O 77%, P 20%", "motion": "bends PO₄ groups"}, {"frequency_cm-1": 601, "symmetry": "Au (∥ b)", "relative_intensity": 3, "raman_active": false, "kinetic_energy": "O 75%, P 23%", "motion": "bends PO₄ groups"}, {"frequency_cm-1": 602, "symmetry": "Bu (⊥ b)", "relative_intensity": 11, "raman_active": false, "kinetic_energy": "O 78%, P 19%", "motion": "bends PO₄ groups"}, {"frequency_cm-1": 607, "symmetry": "Au (∥ b)", "relative_intensity": 2, "raman_active": false, "kinetic_energy": "O 78%, P 19%", "motion": "bends PO₄ groups"}, {"frequency_cm-1": 608, "symmetry": "Ag", "relative_intensity": null, "raman_active": true, "kinetic_energy": "O 75%, P 23%", "motion": "bends PO₄ groups"}, {"frequency_cm-1": 608, "symmetry": "Bg", "relative_intensity": null, "raman_active": true, "kinetic_energy": "O 79%, P 18%", "motion": "bends PO₄ groups"}, {"frequency_cm-1": 611, "symmetry": "Bg", "relative_intensity": null, "raman_active": true, "kinetic_energy": "O 77%, P 21%", "motion": "bends PO₄ groups"}, {"frequency_cm-1": 661, "symmetry": "Bg", "relative_intensity": null, "raman_active": true, "kinetic_energy": "O 93%", "motion": "stretches Te–O"}, {"frequency_cm-1": 661, "symmetry": "Ag", "relative_intensity": null, "raman_active": true, "kinetic_energy": "O 93%", "motion": "stretches Te–O"}, {"frequency_cm-1": 679, "symmetry": "Bu (⊥ b)", "relative_intensity": 49, "raman_active": false, "kinetic_energy": "O 91%", "motion": "stretches Te–O"}, {"frequency_cm-1": 682, "symmetry": "Au (∥ b)", "relative_intensity": 1, "raman_active": false, "kinetic_energy": "O 91%", "motion": "stretches Te–O"}, {"frequency_cm-1": 702, "symmetry": "Ag", "relative_intensity": null, "raman_active": true, "kinetic_energy": "O 91%", "motion": "stretches Te–O"}, {"frequency_cm-1": 703, "symmetry": "Bg", "relative_intensity": null, "raman_active": true, "kinetic_energy": "O 91%", "motion": "stretches Te–O"}, {"frequency_cm-1": 713, "symmetry": "Au (∥ b)", "relative_intensity": 39, "raman_active": false, "kinetic_energy": "O 92%", "motion": "stretches Te–O"}, {"frequency_cm-1": 727, "symmetry": "Bu (⊥ b)", "relative_intensity": 8, "raman_active": false, "kinetic_energy": "O 92%", "motion": "stretches Te–O"}, {"frequency_cm-1": 798, "symmetry": "Au (∥ b)", "relative_intensity": 13, "raman_active": false, "kinetic_energy": "O 90%", "motion": "stretches Te–O"}, {"frequency_cm-1": 799, "symmetry": "Ag", "relative_intensity": null, "raman_active": true, "kinetic_energy": "O 90%", "motion": "stretches Te–O"}, {"frequency_cm-1": 801, "symmetry": "Bu (⊥ b)", "relative_intensity": 13, "raman_active": false, "kinetic_energy": "O 90%", "motion": "stretches Te–O"}, {"frequency_cm-1": 801, "symmetry": "Bg", "relative_intensity": null, "raman_active": true, "kinetic_energy": "O 90%", "motion": "stretches Te–O"}, {"frequency_cm-1": 943, "symmetry": "Ag", "relative_intensity": null, "raman_active": true, "kinetic_energy": "O 97%", "motion": "stretches P–O symmetrically"}, {"frequency_cm-1": 943, "symmetry": "Au (∥ b)", "relative_intensity": 12, "raman_active": false, "kinetic_energy": "O 94%", "motion": "stretches P–O"}, {"frequency_cm-1": 945, "symmetry": "Bg", "relative_intensity": null, "raman_active": true, "kinetic_energy": "O 97%", "motion": "stretches P–O symmetrically"}, {"frequency_cm-1": 946, "symmetry": "Bu (⊥ b)", "relative_intensity": 5, "raman_active": false, "kinetic_energy": "O 98%", "motion": "stretches P–O symmetrically"}, {"frequency_cm-1": 949, "symmetry": "Bg", "relative_intensity": null, "raman_active": true, "kinetic_energy": "O 98%", "motion": "stretches P–O symmetrically"}, {"frequency_cm-1": 950, "symmetry": "Bu (⊥ b)", "relative_intensity": 0, "raman_active": false, "kinetic_energy": "O 98%", "motion": "stretches P–O symmetrically"}, {"frequency_cm-1": 950, "symmetry": "Au (∥ b)", "relative_intensity": 3, "raman_active": false, "kinetic_energy": "O 98%", "motion": "stretches P–O symmetrically"}, {"frequency_cm-1": 952, "symmetry": "Ag", "relative_intensity": null, "raman_active": true, "kinetic_energy": "O 98%", "motion": "stretches P–O symmetrically"}, {"frequency_cm-1": 969, "symmetry": "Au (∥ b)", "relative_intensity": 94, "raman_active": false, "kinetic_energy": "O 63%, P 37%", "motion": "stretches P–O antisymmetrically"}, {"frequency_cm-1": 975, "symmetry": "Ag", "relative_intensity": null, "raman_active": true, "kinetic_energy": "O 62%, P 38%", "motion": "stretches P–O antisymmetrically"}, {"frequency_cm-1": 980, "symmetry": "Bg", "relative_intensity": null, "raman_active": true, "kinetic_energy": "O 60%, P 40%", "motion": "stretches P–O antisymmetrically"}, {"frequency_cm-1": 990, "symmetry": "Bu (⊥ b)", "relative_intensity": 49, "raman_active": false, "kinetic_energy": "O 58%, P 42%", "motion": "stretches P–O antisymmetrically"}, {"frequency_cm-1": 995, "symmetry": "Ag", "relative_intensity": null, "raman_active": true, "kinetic_energy": "O 59%, P 41%", "motion": "stretches P–O antisymmetrically"}, {"frequency_cm-1": 1000, "symmetry": "Bu (⊥ b)", "relative_intensity": 46, "raman_active": false, "kinetic_energy": "O 62%, P 38%", "motion": "stretches P–O antisymmetrically"}, {"frequency_cm-1": 1010, "symmetry": "Au (∥ b)", "relative_intensity": 13, "raman_active": false, "kinetic_energy": "O 60%, P 40%", "motion": "stretches P–O antisymmetrically"}, {"frequency_cm-1": 1015, "symmetry": "Bg", "relative_intensity": null, "raman_active": true, "kinetic_energy": "O 58%, P 42%", "motion": "stretches P–O antisymmetrically"}, {"frequency_cm-1": 1015, "symmetry": "Bu (⊥ b)", "relative_intensity": 72, "raman_active": false, "kinetic_energy": "O 60%, P 40%", "motion": "stretches P–O antisymmetrically"}, {"frequency_cm-1": 1026, "symmetry": "Au (∥ b)", "relative_intensity": 2, "raman_active": false, "kinetic_energy": "O 60%, P 40%", "motion": "stretches P–O antisymmetrically"}, {"frequency_cm-1": 1029, "symmetry": "Ag", "relative_intensity": null, "raman_active": true, "kinetic_energy": "O 59%, P 41%", "motion": "stretches P–O antisymmetrically"}, {"frequency_cm-1": 1035, "symmetry": "Bg", "relative_intensity": null, "raman_active": true, "kinetic_energy": "O 60%, P 40%", "motion": "stretches P–O antisymmetrically"}, {"frequency_cm-1": 1039, "symmetry": "Ag", "relative_intensity": null, "raman_active": true, "kinetic_energy": "O 59%, P 41%", "motion": "stretches P–O antisymmetrically"}, {"frequency_cm-1": 1045, "symmetry": "Bu (⊥ b)", "relative_intensity": 24, "raman_active": false, "kinetic_energy": "O 58%, P 41%", "motion": "stretches P–O antisymmetrically"}, {"frequency_cm-1": 1045, "symmetry": "Au (∥ b)", "relative_intensity": 29, "raman_active": false, "kinetic_energy": "O 59%, P 41%", "motion": "stretches P–O antisymmetrically"}, {"frequency_cm-1": 1058, "symmetry": "Ag", "relative_intensity": null, "raman_active": true, "kinetic_energy": "O 57%, P 43%", "motion": "stretches P–O antisymmetrically"}, {"frequency_cm-1": 1060, "symmetry": "Bu (⊥ b)", "relative_intensity": 100, "raman_active": false, "kinetic_energy": "O 57%, P 43%", "motion": "stretches P–O antisymmetrically"}, {"frequency_cm-1": 1063, "symmetry": "Bg", "relative_intensity": null, "raman_active": true, "kinetic_energy": "O 57%, P 42%", "motion": "stretches P–O antisymmetrically"}, {"frequency_cm-1": 1067, "symmetry": "Au (∥ b)", "relative_intensity": 2, "raman_active": false, "kinetic_energy": "O 56%, P 44%", "motion": "stretches P–O antisymmetrically"}, {"frequency_cm-1": 1070, "symmetry": "Bg", "relative_intensity": null, "raman_active": true, "kinetic_energy": "O 57%, P 43%", "motion": "stretches P–O antisymmetrically"}, {"frequency_cm-1": 1075, "symmetry": "Bu (⊥ b)", "relative_intensity": 29, "raman_active": false, "kinetic_energy": "O 57%, P 43%", "motion": "stretches P–O antisymmetrically"}, {"frequency_cm-1": 1083, "symmetry": "Ag", "relative_intensity": null, "raman_active": true, "kinetic_energy": "O 57%, P 43%", "motion": "stretches P–O antisymmetrically"}, {"frequency_cm-1": 1091, "symmetry": "Au (∥ b)", "relative_intensity": 1, "raman_active": false, "kinetic_energy": "O 57%, P 43%", "motion": "stretches P–O antisymmetrically"}, {"frequency_cm-1": 1099, "symmetry": "Bg", "relative_intensity": null, "raman_active": true, "kinetic_energy": "O 57%, P 43%", "motion": "stretches P–O antisymmetrically"}]}, "ground_state": {"method": "r²SCAN", "program": "dft", "energy_above_hull_meV_per_atom": 0, "magnetic_order": "none"}, "notes_on_the_results": {"notes": ["The second strongest line, at 969 cm⁻¹, is 94% as strong as the strongest, so a small error could make them change places.", "The Born charges, as means over directions and each element's atoms, are 2.78 for Ba, 2.14 for Zn, 3.40 for P, 2.95 for Te and −1.78 for O. A line's dipole needn't follow from the mean Born charges, since their principal values run from 2.21 to 3.69 for Te and from −2.77 to −0.93 for O."]}, "run_times": {"this_property": ["r²SCAN DFPT Γ-point phonons, permittivity and Born charges with their ground state (72 atoms, 12 k-points, further k-points of its own for the field's response): 16 min on 16 vCPUs (Intel Xeon)."]}}